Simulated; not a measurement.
{"series": "Responses to fields and strains: HfO2 with n Si on cation sites and 1 uncompensated anion vacancy, in a cell of 32 formula units, stress-free", "what_changes": "the number n", "about": "These values are gathered from the members' own records, and the series may have further members that aren't given here. A pair of members is compared in the methods that have both. The methods disagree on it if two put it in opposite orders, each by more than any stated margin, and it's otherwise too close to tell if one is within that margin. Signs are counted likewise. A percentage is null where the mean size is within the margin. Agreement between methods doesn't show that they're right.", "quantities": [{"quantity": "the polar phase's mean static permittivity", "methods_and_checks": ["DFT, for one domain at 0 K, from structures that the learned potential PET-MAD proposed. Each functional has its own relaxations. Against measurements, the static permittivity of stress-free cells in r²SCAN+rVV10 had errors of −31 to +145% (8 values) in HfO2 and its alloys and −11 to +27% (6 values) in ZrO2 and its alloys."], "members": [{"member": "n = 0 (Hf32O63)", "r²SCAN+rVV10": 21.0, "r²SCAN": 21.7, "PBEsol": 22.3, "LDA": 21.2, "HSE06": 20.8}, {"member": "n = 1 (Hf31SiO63)", "r²SCAN+rVV10": 21.5, "r²SCAN": 22.4, "PBEsol": 22.7, "LDA": 21.5, "HSE06": 21.6}, {"member": "n = 2 (Hf30Si2O63)", "r²SCAN+rVV10": 22.5, "r²SCAN": 23.2, "PBEsol": 24.0, "LDA": 22.7, "HSE06": 22.5}], "agreement": {"margin": 0.2, "all methods": {"on_each_member's_sign": {"agree": 3, "disagree": 0}, "on_each_pair's_order": {"agree": 3, "disagree": 0}}, "r²SCAN against r²SCAN+rVV10": {"on_each_member's_sign": {"agree": 3, "disagree": 0}, "on_each_pair's_order": {"agree": 3, "disagree": 0}, "mean_difference": 0.767, "mean_absolute_difference_as_percent_of_the_mean_size": 3.5, "mean_absolute_difference_in_changes_between_members_as_percent_of_their_mean_size": 13.3}, "PBEsol against r²SCAN+rVV10": {"on_each_member's_sign": {"agree": 3, "disagree": 0}, "on_each_pair's_order": {"agree": 3, "disagree": 0}, "mean_difference": 1.33, "mean_absolute_difference_as_percent_of_the_mean_size": 6.2, "mean_absolute_difference_in_changes_between_members_as_percent_of_their_mean_size": 20.0}, "LDA against r²SCAN+rVV10": {"on_each_member's_sign": {"agree": 3, "disagree": 0}, "on_each_pair's_order": {"agree": 3, "disagree": 0}, "mean_difference": 0.133, "mean_absolute_difference_as_percent_of_the_mean_size": 0.6, "mean_absolute_difference_in_changes_between_members_as_percent_of_their_mean_size": 13.3}, "HSE06 against r²SCAN+rVV10": {"on_each_member's_sign": {"agree": 3, "disagree": 0}, "on_each_pair's_order": {"agree": 3, "disagree": 0}, "mean_difference": -0.0333, "mean_absolute_difference_as_percent_of_the_mean_size": 0.5, "mean_absolute_difference_in_changes_between_members_as_percent_of_their_mean_size": 20.0}}}, {"quantity": "the polar phase's e33, in C/m²", "methods_and_checks": ["DFT, for one domain at 0 K, from structures that the learned potential PET-MAD proposed. Each functional has its own relaxations. Signs are for an axis along the polarisation, as counted from the fluorite structure. This quantity wasn't checked against measurements in HfO2 or ZrO2."], "members": [{"member": "n = 0 (Hf32O63)", "r²SCAN+rVV10": -1.52, "r²SCAN": -1.38, "PBEsol": -1.45, "LDA": -1.6, "HSE06": -1.39}, {"member": "n = 1 (Hf31SiO63)", "r²SCAN+rVV10": -1.51, "r²SCAN": -1.39, "PBEsol": -1.47, "LDA": -1.59, "HSE06": -1.39}, {"member": "n = 2 (Hf30Si2O63)", "r²SCAN+rVV10": -1.73, "r²SCAN": -1.75, "PBEsol": -1.65, "LDA": -1.71, "HSE06": -1.85}], "agreement": {"margin": 0.015, "all methods": {"on_each_member's_sign": {"agree": 3, "disagree": 0}, "on_each_pair's_order": {"agree": 2, "disagree": 0, "too_close_to_tell": 1}}, "r²SCAN against r²SCAN+rVV10": {"on_each_member's_sign": {"agree": 3, "disagree": 0}, "on_each_pair's_order": {"agree": 2, "disagree": 0, "too_close_to_tell": 1}, "mean_difference": 0.08, "mean_absolute_difference_as_percent_of_the_mean_size": 5.9, "mean_absolute_difference_in_changes_between_members_as_percent_of_their_mean_size": 72.7}, "PBEsol against r²SCAN+rVV10": {"on_each_member's_sign": {"agree": 3, "disagree": 0}, "on_each_pair's_order": {"agree": 2, "disagree": 0, "too_close_to_tell": 1}, "mean_difference": 0.0633, "mean_absolute_difference_as_percent_of_the_mean_size": 4.0, "mean_absolute_difference_in_changes_between_members_as_percent_of_their_mean_size": 18.2}, "LDA against r²SCAN+rVV10": {"on_each_member's_sign": {"agree": 3, "disagree": 0}, "on_each_pair's_order": {"agree": 2, "disagree": 0, "too_close_to_tell": 1}, "mean_difference": -0.0467, "mean_absolute_difference_as_percent_of_the_mean_size": 3.8, "mean_absolute_difference_in_changes_between_members_as_percent_of_their_mean_size": 45.5}, "HSE06 against r²SCAN+rVV10": {"on_each_member's_sign": {"agree": 3, "disagree": 0}, "on_each_pair's_order": {"agree": 2, "disagree": 0, "too_close_to_tell": 1}, "mean_difference": 0.0433, "mean_absolute_difference_as_percent_of_the_mean_size": 7.8, "mean_absolute_difference_in_changes_between_members_as_percent_of_their_mean_size": 113.6}}}, {"quantity": "the polar phase's d33 with its plane clamped, in pm/V", "methods_and_checks": ["DFT, for one domain at 0 K, from structures that the learned potential PET-MAD proposed. Each functional has its own relaxations. Signs are for an axis along the polarisation, as counted from the fluorite structure. This quantity wasn't checked against measurements in HfO2 or ZrO2."], "members": [{"member": "n = 0 (Hf32O63)", "r²SCAN+rVV10": -3.88, "r²SCAN": -3.48, "PBEsol": -3.88, "LDA": -4.15, "HSE06": -3.45}, {"member": "n = 1 (Hf31SiO63)", "r²SCAN+rVV10": -3.85, "r²SCAN": -3.52, "PBEsol": -3.91, "LDA": -4.1, "HSE06": -3.51}, {"member": "n = 2 (Hf30Si2O63)", "r²SCAN+rVV10": -4.47, "r²SCAN": -4.63, "PBEsol": -4.45, "LDA": -4.39, "HSE06": -4.99}], "agreement": {"margin": 0.05, "all methods": {"on_each_member's_sign": {"agree": 3, "disagree": 0}, "on_each_pair's_order": {"agree": 2, "disagree": 0, "too_close_to_tell": 1}}, "r²SCAN against r²SCAN+rVV10": {"on_each_member's_sign": {"agree": 3, "disagree": 0}, "on_each_pair's_order": {"agree": 2, "disagree": 0, "too_close_to_tell": 1}, "mean_difference": 0.19, "mean_absolute_difference_as_percent_of_the_mean_size": 7.3, "mean_absolute_difference_in_changes_between_members_as_percent_of_their_mean_size": 90.3}, "PBEsol against r²SCAN+rVV10": {"on_each_member's_sign": {"agree": 3, "disagree": 0}, "on_each_pair's_order": {"agree": 2, "disagree": 0, "too_close_to_tell": 1}, "mean_difference": -0.0133, "mean_absolute_difference_as_percent_of_the_mean_size": 0.7, "mean_absolute_difference_in_changes_between_members_as_percent_of_their_mean_size": 12.9}, "LDA against r²SCAN+rVV10": {"on_each_member's_sign": {"agree": 3, "disagree": 0}, "on_each_pair's_order": {"agree": 2, "disagree": 0, "too_close_to_tell": 1}, "mean_difference": -0.147, "mean_absolute_difference_as_percent_of_the_mean_size": 4.9, "mean_absolute_difference_in_changes_between_members_as_percent_of_their_mean_size": 56.5}, "HSE06 against r²SCAN+rVV10": {"on_each_member's_sign": {"agree": 3, "disagree": 0}, "on_each_pair's_order": {"agree": 2, "disagree": 0, "too_close_to_tell": 1}, "mean_difference": 0.0833, "mean_absolute_difference_as_percent_of_the_mean_size": 10.6, "mean_absolute_difference_in_changes_between_members_as_percent_of_their_mean_size": 153.2}}}, {"quantity": "the tetragonal phase's mean static permittivity", "methods_and_checks": ["DFT, for one domain at 0 K, from structures that the learned potential PET-MAD proposed. Each functional has its own relaxations. Against measurements, the static permittivity of stress-free cells in r²SCAN+rVV10 had errors of −31 to +145% (8 values) in HfO2 and its alloys and −11 to +27% (6 values) in ZrO2 and its alloys."], "members": [{"member": "n = 0 (Hf32O63)", "r²SCAN+rVV10": 76.3, "r²SCAN": 111.0, "PBEsol": 85.4, "LDA": 59.7, "HSE06": 77.5}, {"member": "n = 1 (Hf31SiO63)", "note": "In r²SCAN and HSE06 the tetragonal cell has distorted with the cell's own period, and only 44% of the Hf and Zr that could have eight bonds keep them. That can halve its permittivity. The other methods are in a less distorted form. In r²SCAN+rVV10 the tetragonal cell would deform if it were wholly free, so its permittivity is only that of a held cell. The other methods weren't tested for that. The tetragonal phase's ions don't respond linearly to fields of ±1 MV/cm in r²SCAN+rVV10, so its linear values may hold only for much smaller ones.", "PBEsol": 69.2, "LDA": 42.0, "HSE06": 29.5}, {"member": "n = 2 (Hf30Si2O63)", "note": "In every method the tetragonal cell has distorted with the cell's own period, and only 50 to 61% of the Hf and Zr that could have eight bonds keep them. That can halve its permittivity.", "r²SCAN+rVV10": 40.3, "r²SCAN": 57.3, "PBEsol": 43.1, "LDA": 40.9, "HSE06": 46.3}]}, {"quantity": "the monoclinic phase's mean static permittivity", "methods_and_checks": ["DFT, for one domain at 0 K, from structures that the learned potential PET-MAD proposed. Each functional has its own relaxations. Against measurements, the static permittivity of stress-free cells in r²SCAN+rVV10 had errors of −31 to +145% (8 values) in HfO2 and its alloys and −11 to +27% (6 values) in ZrO2 and its alloys."], "members": [{"member": "n = 0 (Hf32O63)", "r²SCAN+rVV10": 17.3, "r²SCAN": 17.7, "PBEsol": 18.3, "LDA": 17.6, "HSE06": 16.9}, {"member": "n = 1 (Hf31SiO63)", "r²SCAN+rVV10": 17.4, "r²SCAN": 17.8, "PBEsol": 18.4, "LDA": 17.6, "HSE06": 17.2}, {"member": "n = 2 (Hf30Si2O63)", "r²SCAN+rVV10": 17.4, "r²SCAN": 17.7, "PBEsol": 18.6, "LDA": 17.7, "HSE06": 17.2}], "agreement": {"margin": 0.2, "all methods": {"on_each_member's_sign": {"agree": 3, "disagree": 0}, "on_each_pair's_order": {"agree": 0, "disagree": 0, "too_close_to_tell": 3}}, "r²SCAN against r²SCAN+rVV10": {"on_each_member's_sign": {"agree": 3, "disagree": 0}, "on_each_pair's_order": {"agree": 0, "disagree": 0, "too_close_to_tell": 3}, "mean_difference": 0.367, "mean_absolute_difference_as_percent_of_the_mean_size": 2.1, "mean_absolute_difference_in_changes_between_members_as_percent_of_their_mean_size": null}, "PBEsol against r²SCAN+rVV10": {"on_each_member's_sign": {"agree": 3, "disagree": 0}, "on_each_pair's_order": {"agree": 0, "disagree": 0, "too_close_to_tell": 3}, "mean_difference": 1.07, "mean_absolute_difference_as_percent_of_the_mean_size": 6.1, "mean_absolute_difference_in_changes_between_members_as_percent_of_their_mean_size": null}, "LDA against r²SCAN+rVV10": {"on_each_member's_sign": {"agree": 3, "disagree": 0}, "on_each_pair's_order": {"agree": 0, "disagree": 0, "too_close_to_tell": 3}, "mean_difference": 0.267, "mean_absolute_difference_as_percent_of_the_mean_size": 1.5, "mean_absolute_difference_in_changes_between_members_as_percent_of_their_mean_size": null}, "HSE06 against r²SCAN+rVV10": {"on_each_member's_sign": {"agree": 3, "disagree": 0}, "on_each_pair's_order": {"agree": 0, "disagree": 0, "too_close_to_tell": 3}, "mean_difference": -0.267, "mean_absolute_difference_as_percent_of_the_mean_size": 1.5, "mean_absolute_difference_in_changes_between_members_as_percent_of_their_mean_size": null}}}]}